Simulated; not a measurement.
{"formula": "RbF", "space_group": "Fm-3m", "property": "the optical frequencies, with the atoms that move in each", "method": {"name": "lattice dynamics at Γ, starting from the crystal as relaxed in rev-vdW-DF2", "program": "VASP 6.6.1", "run_in": "rev-vdW-DF2", "as_run": ["VASP calculated the vibrations at Γ from displacements in rev-vdW-DF2, for the relaxed crystal."], "in_general": "The harmonic frequencies at the zone centre of the primitive cell are calculated in the ground state's own method and magnetic order, for a metal or an insulator. They leave out the longitudinal shift, anharmonicity and the rest of the zone, so they can't show that a crystal is stable. Against 15 or more crystals' measurements, r²SCAN's and HSE06's highest frequency was typically 2 or 3% off, more if soft. Our DFT code gives the force constants, or VASP the forces on displaced atoms, from which our own scripts take them. The scripts impose the crystal's symmetry and the acoustic sum rule, and find the modes."}, "notes": ["VASP calculated the vibrations at Γ from displacements in rev-vdW-DF2, for the relaxed crystal."], "structure": {"cell": {"a": 5.646}, "sites": [["Rb", "4a", 0, 0, 0], ["F", "4b", 0.5, 0.5, 0.5]], "relaxed_in": "rev-vdW-DF2", "starting_structure": "a measured one from the Crystallography Open Database"}, "values": {"lowest_optical_vibration_at_Γ_in_cm⁻¹": 157, "highest_vibration_at_Γ_without_the_longitudinal_shift_in_cm⁻¹": 157}, "notes_on_the_results": {"notes": ["Optical vibrations at Γ in cm⁻¹: 157 (×3). Its kinetic energy is 82% F and 18% Rb. In a polar crystal these are the transverse frequencies.", "Each element's frequency in cm⁻¹, if one of its atoms moved in every primitive cell, all in step, with the other atoms held, as a root mean square over sites and directions: Rb 67 and F 142. That leaves out the forces between an atom and its own copies, the nearest 4.0 Å away, so an atom that moved alone could be far faster. The root mean square of all the frequencies at Γ, with the three acoustic ones as zero, is 111 cm⁻¹."]}, "run_times": {"this_calculation": ["VASP, rev-vdW-DF2 forces in one displaced cell for Γ phonons, 2 runs (2 atoms, 6×6×6 k-mesh): 25 to 26 s each on 16 vCPUs."]}}